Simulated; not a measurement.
{"formula": "Mg14NbSn", "space_group": "Amm2", "property": "electric field gradients and quadrupole couplings", "method": {"name": "r²SCAN", "program": "dft", "known_error": "In our tests on 74 crystals, none a known magnet or with a U, 83 quadrupole couplings lay typically 10% from the measured ones, but small ones can be far off, and in four salts with nearly degenerate d orbitals Fe's Mössbauer splittings were mostly 1.6 to 3 times too large."}, "notes": ["The gradients are for atoms at rest. Vzz is the tensor's principal value of largest size. A coupling is the size of eQVzz/h, for the isotope's tabulated quadrupole moment Q (Stone, IAEA, INDC(NDS)-0833, 2021). A site's number counts its element's sites in the structure's order.", "Spin–orbit coupling is left out, which can move the gradients at and beside Sn. In our tests it moved some heavy elements' by next to nothing, and Bi's in Bi₂Se₃ by over half.", "The remaining notes are on the crystal's structure and ground state.", "r²SCAN can give a metal moments that are too large, or that the real one lacks, and can choose the wrong order."], "caution": "Some of these results are doubtful; see the notes after them.", "values": {"sites": {"Mg1": {"Vzz_1e21_V_per_m2": 0.31, "asymmetry": 0.22, "isotope": "25Mg", "quadrupole_coupling_size_MHz": 1.48, "highest_NQR_line_MHz": 0.439}, "Mg2": {"Vzz_1e21_V_per_m2": 0.19, "asymmetry": 0.24, "isotope": "25Mg", "quadrupole_coupling_size_MHz": 0.908, "highest_NQR_line_MHz": 0.269}, "Mg3": {"Vzz_1e21_V_per_m2": 0.29, "asymmetry": 0.67, "isotope": "25Mg", "quadrupole_coupling_size_MHz": 1.38, "highest_NQR_line_MHz": 0.386}, "Mg4": {"Vzz_1e21_V_per_m2": -0.65, "asymmetry": 0.07, "isotope": "25Mg", "quadrupole_coupling_size_MHz": 3.15, "highest_NQR_line_MHz": 0.943}, "Mg5": {"Vzz_1e21_V_per_m2": 0.22, "asymmetry": 0.08, "isotope": "25Mg", "quadrupole_coupling_size_MHz": 1.08, "highest_NQR_line_MHz": 0.323}, "Mg6": {"Vzz_1e21_V_per_m2": -1.54, "asymmetry": 0.29, "isotope": "25Mg", "quadrupole_coupling_size_MHz": 7.4, "highest_NQR_line_MHz": 2.19}, "Mg7": {"Vzz_1e21_V_per_m2": -0.78, "asymmetry": 0.29, "isotope": "25Mg", "quadrupole_coupling_size_MHz": 3.73, "highest_NQR_line_MHz": 1.1}, "Nb": {"Vzz_1e21_V_per_m2": 2.92, "asymmetry": 0.13, "Vzz_axis": "along b (towards a neighbouring Sn)", "isotope": "93Nb", "quadrupole_coupling_size_MHz": 22.6, "highest_NQR_line_MHz": 3.76}, "Sn": {"Vzz_1e21_V_per_m2": -13.8, "asymmetry": 0.42}}}, "structure": {"cell": {"a": 10.276, "b": 6.186, "c": 11.022}, "sites": [["Mg", "2a", 0, 0, 0.0004], ["Mg", "2a", 0, 0, 0.5], ["Mg", "4c", 0.2472, 0, 0.6649], ["Mg", "4c", 0.2521, 0, 0.161], ["Mg", "4d", 0, 0.2495, 0.251], ["Mg", "4e", 0.5, 0.2485, 0.2489], ["Mg", "8f", 0.2536, 0.2448, 0.9144], ["Nb", "2b", 0.5, 0, 1.0004], ["Sn", "2b", 0.5, 0, 0.5013]], "relaxed_in": "r²SCAN", "starting_structure": "a calculated one from the Alexandria database"}, "ground_state": {"method": "r²SCAN", "program": "dft", "energy_above_hull_meV_per_atom": 83, "magnetic_order": "antiferromagnetic"}, "notes_on_the_results": {"notes": ["At Nb, a coarser mesh of k-points changes the gradient by 7%.", "By Löwdin's projections, Nb's d orbitals hold 5.03 electrons, and dxy + dx²−y² − (dxz + dyz)/2 − dz² is +0.35, with z along the axis of Vzz. These counts move charge from anions to cations, so they compare only between sites with like neighbours, and to about 0.03 electron. A positive imbalance makes Vzz more positive, but uneven p orbitals, which aren't counted, often outweigh it.", "At Mg1, Mg2, Mg3, Mg4, Mg5, Mg6, Mg7 and Sn, a coarser mesh of k-points may change the gradient by up to a quarter, or by 0.04 × 10²¹ V/m² where it is small.", "The gradients are those of the magnetic state, whose order, uneven filling of the orbitals or slight distortion can give a site a gradient or an asymmetry that the structure's symmetry forbids. Where it makes a site's atoms differ, the largest is given. Vzz runs from +0.20 to +0.22 at Mg5. An NQR line leaves out the hyperfine field of that order, which would split it.", "The remaining notes are on the crystal's structure and ground state.", "Learned potentials relaxed some other structures of this formula and put them higher, and DFT didn't calculate them, so one may still be lower.", "In its magnetic order, a distortion strains the crystal by up to 0.4%, which is averaged out in the structure that is given."]}, "run_times": {"this_property": ["r²SCAN single point with electric field gradients, 2 runs (32 atoms, spin-polarised): 2.0 min (90 k-points) and 3.0 min (144 k-points) on 16 vCPUs (AMD EPYC).", "r²SCAN single point (32 atoms, 320 k-points, spin-polarised): 21 min on 16 vCPUs (Intel Xeon).", "Together these used 7.0 vCPU-hours."]}}